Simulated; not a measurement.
{"formula": "Ti3TaN4", "space_group": "Pm-3m", "property": "orbital make-up of the electronic states", "method": {"name": "r²SCAN, with Löwdin's projections of the states", "program": "our DFT code", "known_error": "In our tests on 61 crystals, our DFT code and VASP agreed within 0.05 eV on a centre and 1 point on a share nine times in ten, but another choice of orbitals often changes a share by 10 to 60% of itself, and typically moves a centre by 0.1 eV, or by 0.3 for an early metal's d and 0.7 for a metal's p."}, "notes": ["Our DFT code projects the states on free atoms' orbitals, made orthogonal by Löwdin's method, and our own script averages over energy, so counts and shares are approximate.", "A shell's centre is the mean energy of the middle 80% of its filled states, over all its element's atoms, and its marks are the means around their 10% and 90% points. Its count includes its share of the bonds, so a formally empty shell has one too.", "What a shell has below the lowest energy that is counted, as in the 2s bands of N, O and F, is left out, so its count can be short.", "Energies are from the Fermi level, and states are counted down to −12 eV. A shell may have gaps between its marks, so its centre is a mean and needn't be a level. Weight in a distant band can pull a mark far out, and the centre too.", "Densities of states are of both spins, and are converged to about 5%, except beside narrow peaks and in dips. Those at the Fermi level are averaged over about 0.1 eV, so beside a steep edge they take in its tail.", "The rest of the states lies in shells that aren't named, such as most elements' outer s, or in no orbital, as between the atoms. Most metals' empty p shells aren't projected on, so their neighbours' counts and shares take in part of that weight.", "These states are calculated without spin–orbit coupling, which would split Ta 5d."], "values": {"filled_shells": {"Ti 3d": {"electrons_per_atom": 2.5, "centre_eV": -3.92, "lower_mark_eV": -7.1, "upper_mark_eV": -0.4}, "Ta 5d": {"electrons_per_atom": 3.2, "centre_eV": -5.22, "lower_mark_eV": -8.0, "upper_mark_eV": -0.7}, "N 2p": {"electrons_per_atom": 4.2, "centre_eV": -5.99, "lower_mark_eV": -7.8, "upper_mark_eV": -3.9}}, "states_at_the_fermi_level_per_eV_per_atom": 0.42, "mean_states_per_eV_per_atom_in_ranges_from_the_fermi_level": {"−1.5 to 0 eV": 0.3, "−0.3 to 0 eV": 0.4, "0 to 0.3 eV": 0.47, "0 to 1.5 eV": 0.67}, "shares_at_the_fermi_level_percent": {"Ti 3d": 70, "Ta 5d": 14, "N 2p": 13, "the rest": 3}, "states_at_the_fermi_level_per_eV_per_atom_of_its_element": {"Ti 3d": 0.79, "Ta 5d": 0.47, "N 2p": 0.11}}, "structure": {"cell": {"a": 4.28}, "sites": [["Ti", "3c", 0, 0.5, 0.5], ["Ta", "1a", 0, 0, 0], ["N", "1b", 0.5, 0.5, 0.5], ["N", "3d", 0.5, 0, 0]], "relaxed_in": "r²SCAN", "starting_structure": "an ordered model of a disordered alloy, made by putting other elements into a structure from the Materials Project or the Crystallography Open Database and relaxing it with the learned potential PET-OMat"}, "ground_state": {"method": "r²SCAN", "program": "our DFT code", "energy_above_hull_meV_per_atom": 64, "magnetic_order": "none"}, "notes_on_the_results": {"notes": ["Within 1.5 eV of the Fermi level the density of states, per eV and atom and averaged over about 0.1 eV, is highest (1.15) at the upper end of that range. Within 1.5 eV of the Fermi level it is lowest (0.19) at the lower end of that range."]}, "run_times": {"this_property": ["Our DFT code, r²SCAN single point with density of states (8 atoms, 8×8×8 k-mesh, 15×15×15 k-mesh for the density of states): 10 s on 4 vCPUs (AMD EPYC)."]}}